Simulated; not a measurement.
{"formula": "ScCo2SiB", "space_group": "I4mm", "property": "Bader charges", "method": {"name": "r²SCAN, with Bader's analysis of the density", "program": "our DFT code", "known_error": "In our tests on over 100 crystals, our DFT code's and VASP's mean charges of an element differed by 0.01 e in the median, and by about 0.3 e at most, in perchlorates, where our DFT code's match a calculation with all the electrons."}, "notes": ["A Bader charge is not an oxidation state: in a salt it's usually smaller, and in an alloy it also counts how the atoms share the space.", "Our own script averages the atoms' charges, and gives any maximum of the density on a bond between two like atoms of a non-metal or metalloid to those atoms.", "Electrons between the atoms, as in an electride, count as an atom's unless the density has a maximum there.", "The remaining notes are on the crystal's structure and ground state.", "r²SCAN puts the magnetic metals Cr, Fe and Co too low in energy beside many of their compounds, so one that has been made can seem unstable, most of all where that element is among its competing phases."], "structure": {"cell": {"a": 3.616, "c": 8.876}, "sites": [["Sc", "2a", 0, 0, 0], ["Co", "4b", 0, 0.5, 0.2306], ["Si", "2a", 0, 0, 0.3751], ["B", "2a", 0, 0, 0.6207]], "relaxed_in": "r²SCAN", "starting_structure": "a calculated one from the Open Quantum Materials Database"}, "values": {"mean_charges_e": {"Sc": 1.63, "Co": -0.48, "Si": 0.08, "B": -0.74}, "mean_basin_volumes_Å3": {"Sc": 9.9, "Co": 12.3, "Si": 13.3, "B": 10.3}}, "ground_state": {"method": "r²SCAN", "program": "our DFT code", "energy_above_hull_meV_per_atom": 22, "magnetic_order": "none"}, "run_times": {"this_property": ["Our DFT code, r²SCAN single point with Bader charges (5 atoms, 1,600 k-points): 21 s on 4 vCPUs (AMD EPYC)."]}}